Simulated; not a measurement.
{"formula": "Zr(HPO3)2", "space_group": "P-3", "property": "Seebeck coefficient against doping and temperature", "of": {"carriers": "holes"}, "method": {"name": "Boltzmann equation at a constant relaxation time, on HSE06's bands with spin–orbit coupling, as our own script fitted them to its levels and r²SCAN's", "program": "The DFT code and BoltzTraP2 26.3.1", "known_error": "In our only tests with gaps over 1 eV in r²SCAN, on three oxides and TiCoSb, whose gaps reach 2.2 eV, it fell short of all 14 measured coefficients, typically by a third."}, "notes": ["BoltzTraP2 interpolated the bands from 90 k-points that symmetry leaves distinct, and misses further points near the edges by about 1 meV.", "Each mass is that of one parabolic band with as many holes and the same conductivity or Seebeck coefficient.", "The values without an axis are for grains of all orientations side by side.", "While one sign of carrier conducts, the coefficient depends on how the relaxation time changes with energy, and not on its length. The second set of values has scattering in proportion to the density of states, which in doped crystals missed measurements by more, nearly always falling short, and sometimes had the wrong sign.", "Doping only moves the Fermi level in the static crystal's bands, which is crude at 10²¹ per cm³. Phonon drag and polarons are left out, and whether the crystal can be so doped or so heated isn't calculated.", "The remaining notes are on the crystal's structure and ground state.", "The gap in r²SCAN+rVV10 is typically 20 to 30% too narrow, by our tests."], "caution": "Some of these results are doubtful; see the notes after them.", "structure": {"cell": {"a": 5.433, "c": 5.295}, "sites": [["Zr", "1a", 0, 0, 0], ["H", "2d", "1/3", "2/3", 0.4294], ["P", "2d", "1/3", "2/3", 0.6927], ["O", "6g", 0.1452, 0.3597, 0.7771]], "relaxed_in": "r²SCAN+rVV10", "starting_structure": "a calculated one from the Materials Project"}, "values": {"net_doping_per_cm3": [1e+18, 1e+19, 1e+20, 1e+21], "seebeck_coefficient_microvolt_per_K": {"300 K": [666, 468, 271, 91], "600 K": [734, 536, 338, 145], "900 K": [773, 575, 377, 182]}, "seebeck_coefficient_with_scattering_by_density_of_states_microvolt_per_K": {"300 K": [640, 441, 246, 78], "600 K": [711, 512, 315, 124], "900 K": [745, 546, 348, 151]}, "seebeck_coefficient_by_axis_microvolt_per_K": {"a": {"300 K": [668, 470, 273, 93], "600 K": [736, 538, 340, 147], "900 K": [774, 576, 377, 182]}, "c": {"300 K": [635, 436, 236, 21], "600 K": [678, 480, 281, 87], "900 K": [748, 550, 354, 184]}}, "conductivity_over_relaxation_time_1e18_per_ohm_m_s": {"300 K": [0.011, 0.11, 1.1, 9.9], "600 K": [0.0098, 0.098, 0.97, 9.2], "900 K": [0.0087, 0.087, 0.87, 8.2]}, "conductivity_over_relaxation_time_by_axis_1e18_per_ohm_m_s": {"a": {"300 K": [0.015, 0.15, 1.5, 14], "600 K": [0.014, 0.14, 1.4, 13], "900 K": [0.013, 0.13, 1.3, 12]}, "c": {"300 K": [0.0018, 0.018, 0.17, 1.0], "600 K": [0.0011, 0.011, 0.11, 0.72], "900 K": [0.00082, 0.0081, 0.079, 0.63]}}, "fermi_level_below_the_valence_band_top_eV": {"300 K": [-0.14, -0.08, -0.02, 0.08], "600 K": [-0.33, -0.21, -0.09, 0.06], "900 K": [-0.54, -0.36, -0.18, 0.03]}, "conductivity_mass_in_electron_masses": {"300 K": [2.7, 2.7, 2.7, 2.9], "600 K": [2.9, 2.9, 2.9, 3.1], "900 K": [3.2, 3.2, 3.2, 3.5]}, "seebeck_mass_in_electron_masses": {"300 K": [3.8, 3.8, 3.7, 3.2], "600 K": [3.2, 3.2, 3.2, 2.9], "900 K": [2.9, 2.9, 2.9, 2.7]}, "highest_power_factor_over_relaxation_time_1e10_W_per_m_K2_s": {"300 K": 10, "600 K": 20, "900 K": 27}, "doping_at_that_power_factor_per_cm3": {"300 K": 4e+20, "600 K": 7e+20, "900 K": 1e+21}, "seebeck_coefficient_at_that_power_factor_microvolt_per_K": {"300 K": 163, "600 K": 170, "900 K": 182}, "gap_of_these_bands_eV": 6.21}, "ground_state": {"method": "r²SCAN+rVV10", "program": "dft", "energy_above_hull_meV_per_atom": 0, "magnetic_order": "none"}, "notes_on_the_results": {"notes": ["The bands are r²SCAN's, corrected by a fit to HSE06's own levels at 48 k-points. Near the edges the fit misses a point that is left out of it by about 1 meV, on average.", "The bands have a gap of 6.21 eV, against a gap of 5.03 eV in r²SCAN with spin–orbit coupling.", "Within 0.3 eV of their top, the valence bands have maxima at Γ (one valley) and at A (one valley, 0.28 eV lower). Valleys with a barrier of under 15 meV between them count as one.", "The highest power factor is sought among the dopings of 10¹⁷ to 10²¹ per cm³ that give the coefficient the carriers' own sign, and leave the Fermi level within 0.5 eV of the gap. At 900 K it is still rising at one of those limits."]}, "run_times": {"this_property": ["r²SCAN single point, 2 runs (11 atoms): 6 s (81 k-points) and 8 s (324 k-points) on 4 vCPUs (AMD EPYC).", "r²SCAN single point with band energies, 2 runs (11 atoms, 81 k-points): 7 s (bands at 13 k-points) and 11 s (bands at 90 k-points) on 4 vCPUs (AMD EPYC).", "r²SCAN+SOC single point with band energies, 3 runs (11 atoms, 81 k-points): from 5 s (bands at 58 k-points) to 8 s (bands at 56 k-points) on 16 vCPUs (AMD EPYC), summing to 18 s.", "Gaussian-process model of a hybrid's correction to the bands, 3 runs: 1 s each on 4 vCPUs (Intel Xeon), summing to 3 s.", "HSE06+SOC single point with band energies, 2 runs (11 atoms, 4×4×4 k-mesh, light settings): 46 s (bands at 15 k-points) and 57 s (bands at 19 k-points) on 16 vCPUs (AMD EPYC).", "BoltzTraP2, band interpolation and Boltzmann transport (11 atoms, 8 bands, 90 irreducible k-points): 5 s on 4 vCPUs (Intel Xeon).", "BoltzTraP2, band interpolation and search for valleys (11 atoms, 8 bands, 90 irreducible k-points): 2 s on 4 vCPUs (Intel Xeon).", "Together these used 35 vCPU-minutes."]}}